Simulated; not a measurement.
{"formula": "Ge2Sb2Te5", "space_group": "P-3m1", "property": "band gap under pressure", "method": {"name": "r²SCAN+rVV10, from cells of slightly less and more volume with the shape and atoms relaxed, at 0 K", "program": "dft", "known_error": "In our tests of r²SCAN on nine mostly stiff crystals without moments, the gap's dE/d ln V was on average 1.0 eV from the measured one and its dE/dP 7 meV per GPa, though a soft crystal's error per GPa can be many times that."}, "notes": ["Its molecules, chains or layers are only weakly bound to one another, so the modulus, and any slope per GPa, is rough.", "The remaining notes are on the crystal's structure and ground state.", "A crystal with this formula and space group has been made, but this one began from another, predicted structure, and needn't have the same arrangement of atoms.", "Without spin–orbit coupling, a narrow gap in r²SCAN+rVV10 of a compound of Sb, Te, Hg or Tl can be too wide as well as too narrow.", "With spin–orbit coupling a gap in r²SCAN+rVV10 is usually too narrow, so it needn't be nearer the real one than the gap without."], "caution": "Some of these results are doubtful; see the notes after them.", "structure": {"cell": {"a": 4.246, "c": 17.214}, "sites": [["Ge", "2d", "1/3", "2/3", 0.0993], ["Sb", "2c", 0, 0, 0.3134], ["Te", "1a", 0, 0, 0], ["Te", "2d", "1/3", "2/3", 0.4126], ["Te", "2d", "1/3", "2/3", 0.8038]], "relaxed_in": "r²SCAN+rVV10", "starting_structure": "a calculated one from the Materials Project"}, "values": {"gap_slope_with_pressure_meV_per_GPa": -167, "gap_slope_with_log_volume_eV": 5.86, "least_direct_gap_slope_with_log_volume_eV": 7.07, "hydrostatic_bulk_modulus_GPa": 35.1}, "measured": ["Measured: bulk modulus 44 GPa (trigonal, 298 K, Birch-Murnaghan fit, K' fixed at 4, high-pressure X-ray diffraction).", "Measured: bulk modulus 44 GPa (trigonal, Birch-Murnaghan fit)."], "ground_state": {"method": "r²SCAN+rVV10", "program": "dft", "energy_above_hull_meV_per_atom": 17, "band_gap_eV": 0.3, "band_gap_with_spin_orbit_eV": 0.0, "magnetic_order": "none"}, "notes_on_the_results": {"notes": ["With 1% less and more volume (steps of 0.01 in ln V), and the shape and atoms relaxed, the pressure changes by +0.37 and −0.33 GPa, which is a bulk modulus of 35.1 GPa. Each 1% of volume changes a by 0.21% and c by 0.58%.", "The r²SCAN+rVV10 gap changes by −61 meV when squeezed and by +56 meV when stretched, so dE/d ln V is 5.86 eV and dE/dP is −167.1 meV per GPa.", "The least direct gap changes by −70 meV when squeezed and by +71 meV when stretched, so its dE/d ln V is 7.07 eV and its dE/dP is −201.5 meV per GPa.", "Spin–orbit coupling closes the gap in r²SCAN+rVV10, so these values, which leave it out, may be far off."]}, "run_times": {"this_property": ["r²SCAN+rVV10 relaxation in a fixed cell, 7 runs (9 atoms, 225 k-points): from 7 s (1 step) to 14 s (5 steps) on 16 vCPUs (AMD EPYC), summing to 65 s.", "r²SCAN+rVV10 single point with band energies, 3 runs (9 atoms, 144 k-points, bands at 96 k-points): 8 to 10 s each on 16 vCPUs (AMD EPYC), summing to 27 s.", "Together these used 25 vCPU-minutes."]}}